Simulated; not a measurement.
{"formula": "CaLa4Y15", "space_group": "P4/mmm", "property": "orbital make-up of the electronic states", "method": {"name": "r²SCAN, with Löwdin's projections of the states", "program": "our DFT code", "known_error": "In our tests on 61 crystals, our DFT code and VASP agreed within 0.05 eV on a centre and 1 point on a share nine times in ten, but another choice of orbitals often changes a share by 10 to 60% of itself, and typically moves a centre by 0.1 eV, or by 0.3 for an early metal's d and 0.7 for a metal's p."}, "notes": ["Our DFT code projects the states on free atoms' orbitals, made orthogonal by Löwdin's method, and our own script averages over energy, so counts and shares are approximate.", "A shell's centre is the mean energy of the middle 80% of its filled states, over all its element's atoms, and its marks are the means around their 10% and 90% points. Its count includes its share of the bonds, so a formally empty shell has one too.", "Energies are from the Fermi level, and states are counted down to −12 eV, or −17 for La 5d and Y 4d. A shell may have gaps between its marks, so its centre is a mean and needn't be a level. Weight in a distant band can pull a mark far out, and the centre too.", "Densities of states are of both spins, and are converged to about 5%, except beside narrow peaks and in dips. Those at the Fermi level are averaged over about 0.1 eV, so beside a steep edge they take in its tail.", "The rest of the states lies in shells that aren't named, such as most elements' outer s, or in no orbital, as between the atoms. Most metals' empty p shells aren't projected on, so their neighbours' counts and shares take in part of that weight.", "The empty d shell of Ca is projected on for the shares, and not for the counts.", "The d shells of Ca, La and Y are wide enough to take in part of the neighbours' states, so their weight in the filled states and at the Fermi level can be too high.", "The f shell of La is empty in the free atom, so its count is mixed in from other states, and its weight in the filled states and at the Fermi level depends much on the projection.", "The remaining notes are on the crystal's structure and ground state.", "r²SCAN can give a metal moments that are too large, or that the real one lacks, and can choose the wrong order."], "caution": "The crystal's structure or ground state is in some doubt; see the notes after the results.", "values": {"filled_shells": {"La 5d": {"electrons_per_atom": 2.6, "centre_eV": -1.02, "lower_mark_eV": -2.1, "upper_mark_eV": -0.3}, "La 4f": {"electrons_per_atom": 0.1, "centre_eV": -0.59, "lower_mark_eV": -1.4, "upper_mark_eV": -0.1}, "Y 4d": {"electrons_per_atom": 2.0, "centre_eV": -0.91, "lower_mark_eV": -2.0, "upper_mark_eV": -0.2}}, "states_at_the_fermi_level_per_eV_per_atom": 0.92, "mean_states_per_eV_per_atom_in_ranges_from_the_fermi_level": {"−1.5 to 0 eV": 1.23, "−0.3 to 0 eV": 1.01, "0 to 0.3 eV": 0.94, "0 to 1.5 eV": 1.52}, "shares_at_the_fermi_level_percent": {"Y 4d": 65, "La 5d": 19, "Ca 3d": 2, "La 4f": 2, "the rest": 12}, "states_at_the_fermi_level_per_eV_per_atom_of_its_element": {"Ca 3d": 0.39, "La 5d": 0.88, "La 4f": 0.095, "Y 4d": 0.8}}, "structure": {"cell": {"a": 5.174, "c": 26.13}, "sites": [["Ca", "1a", 0, 0, 0], ["La", "2g", 0, 0, 0.2022], ["La", "2g", 0, 0, 0.4003], ["Y", "1c", 0.5, 0.5, 0], ["Y", "2e", 0, 0.5, 0.5], ["Y", "2h", 0.5, 0.5, 0.2009], ["Y", "2h", 0.5, 0.5, 0.4], ["Y", "4i", 0, 0.5, 0.1038], ["Y", "4i", 0, 0.5, 0.3011]], "relaxed_in": "r²SCAN", "starting_structure": "a calculated one from the Alexandria database"}, "ground_state": {"method": "r²SCAN", "program": "our DFT code", "energy_above_hull_meV_per_atom": 56, "magnetic_order": "antiferromagnetic"}, "notes_on_the_results": {"notes": ["Within 1.5 eV of the Fermi level the density of states, per eV and atom and averaged over about 0.1 eV, is highest (2.15) at +1.25 eV. Within 1.5 eV of the Fermi level it is lowest (0.87) at +0.10 eV.", "The remaining notes are on the crystal's structure and ground state.", "In its magnetic order, a distortion strains the crystal by up to 0.2% and shifts atoms by up to 0.02 Å, which is averaged out in the structure that is given."]}, "run_times": {"this_property": ["Our DFT code, r²SCAN single point with density of states, with its SCF unconverged, 2 runs (40 atoms, 75 k-points, 243-point k-mesh for the density of states, spin-polarised): 22 to 28 min each on 16 vCPUs (AMD EPYC).", "Our DFT code, r²SCAN single point with density of states, 2 runs (40 atoms, 75 k-points, 243-point k-mesh for the density of states, spin-polarised): 41 to 50 min each on 32 vCPUs (Intel Xeon).", "Together these used 62 vCPU-hours.", "Of these, the runs added for the analysis of the shells (methods run: r²SCAN) used 29 vCPU-hours.", "Of these, the runs added for the analysis of the Fermi level (methods run: r²SCAN) used 32 vCPU-hours.", "A calculation may also rest on runs that weren't added for it."]}}